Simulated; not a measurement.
{"formula": "Zn5Te4Se", "space_group": "P3m1", "property": "large polarons", "method": {"name": "r²SCAN+rVV10, by Fröhlich's model and Feynman's solution of it, from the band masses, the Born charges and the vibrations at Γ, with the response to a field in r²SCAN", "program": "dft", "known_error": "In our tests on six simple semiconductors and halides, the electrons' coupling lay within 20% of the value that follows from measurements in five (listed by Devreese, arXiv:cond-mat/0004497) and was half of it in CuCl (whose measured phonon we took from memory), and holes, edges of d or f bands and compounds of Pb, Bi or Po weren't tested."}, "notes": ["Spin–orbit coupling is left out. Where an edge is made of the levels of Te or Se, other than s levels, it can change that carrier's mass severalfold, and the other values change with the mass.", "Masses are in electron masses, at the polar phonons' energy from each band edge, and α is the Fröhlich coupling. The model leaves out short-range forces, which can trap a carrier whatever its α.", "The remaining notes are on the crystal's structure and ground state.", "Without spin–orbit coupling, a narrow gap in r²SCAN+rVV10 of a compound of Sb, Te, Hg or Tl can be too wide as well as too narrow.", "With spin–orbit coupling a gap in r²SCAN+rVV10 is usually too narrow, so it needn't be nearer the real one than the gap without."], "caution": "Some of these results are doubtful; see the notes after them.", "values": {"electron_frohlich_coupling": 0.339, "electron_polaron_binding_meV": 9.0, "electron_polaron_mass_m_e": 0.21, "hole_frohlich_coupling": 0.743, "hole_polaron_binding_meV": 20, "hole_polaron_mass_m_e": 0.99, "mean_longitudinal_polar_phonon_meV": 26}, "structure": {"cell": {"a": 4.231, "c": 34.802}, "sites": [["Zn", "1a", 0, 0, 0], ["Zn", "1a", 0, 0, 0.193], ["Zn", "1a", 0, 0, 0.3863], ["Zn", "1a", 0, 0, 0.5911], ["Zn", "1a", 0, 0, 0.7955], ["Zn", "1b", "1/3", "2/3", 0.1024], ["Zn", "1b", "1/3", "2/3", 0.2957], ["Zn", "1b", "1/3", "2/3", 0.4888], ["Zn", "1b", "1/3", "2/3", 0.6933], ["Zn", "1b", "1/3", "2/3", 0.8978], ["Te", "1a", 0, 0, 0.0756], ["Te", "1a", 0, 0, 0.2689], ["Te", "1a", 0, 0, 0.4622], ["Te", "1a", 0, 0, 0.6666], ["Te", "1a", 0, 0, 0.8711], ["Te", "1b", "1/3", "2/3", 0.5644], ["Te", "1b", "1/3", "2/3", 0.7689], ["Te", "1b", "1/3", "2/3", 0.9733], ["Se", "1b", "1/3", "2/3", 0.1728], ["Se", "1b", "1/3", "2/3", 0.3661]], "relaxed_in": "r²SCAN+rVV10", "starting_structure": "a calculated one from the Alexandria database"}, "ground_state": {"method": "r²SCAN+rVV10", "program": "dft", "energy_above_hull_meV_per_atom": 23, "magnetic_order": "none"}, "notes_on_the_results": {"notes": ["ε∞ is 7.45 and ε₀ is 10.0, and 1/ε∞ − 1/ε₀, as a mean over directions, is 0.0345. The longitudinal polar modes that screen most lie at about 27 meV.", "Electrons, at Γ: the conductivity mass is 0.19, and α uses ⟨√m⟩² = 0.19. Summed over the polar modes, α is 0.34, and with a mean phonon of 26 meV the length √(ħ/2mω) is 27.9 Å. The polaron is bound by 9.0 meV, and its mass is 0.21.", "Holes, at Γ: the conductivity mass is 0.83, and α uses ⟨√m⟩² = 0.89, over 2 bands. Summed over the polar modes, α is 0.74, and with a mean phonon of 26 meV the length √(ħ/2mω) is 12.7 Å. The polaron is bound by 19.8 meV, and its mass is 0.99. With the band's anisotropy, the coupling adds to the polaron's mass, to first order, as α = 1.02 would in a round band. By direction and band, the masses run from about 0.12 to 17 or more, so one mass stands for them only roughly.", "Each band within 0.12 eV of an edge is calculated out to 0.4 Å⁻¹ from it, and interpolated smoothly between the calculated directions. The conductivity mass is from the carriers' mean squared speed in those bands, by Boltzmann's weights. Their kT is set to two fifths of the phonons' energy, so that a parabolic band's current would be carried at that energy.", "For the coupling and the range of masses, a band is taken as a parabola in each direction, which understates α and the polaron's mass where it flattens further out. Where it doesn't reach the phonons' energy, the parabola is fitted where it comes nearest to that, and is rough. In the coupling, a split-off band counts by its Boltzmann factor at 300 K, or is left out if it's over 0.04 eV away and flat in some direction. A polaron's mass is the conductivity mass times the factor that Feynman's whole solution gives for the ellipsoid that best fits its band.", "The lowest vibration at Γ, at 18 cm⁻¹, is too near zero to tell whether the crystal would distort.", "With so narrow a calculated gap, ε∞ and a light band's mass can be far off, and the polarons' values with them.", "The remaining notes are on the crystal's structure and ground state.", "The ground state's band edges weren't searched for again with spin–orbit coupling, so its gap with that may be too wide."]}, "run_times": {"this_property": ["r²SCAN+rVV10 finite-difference Γ-point phonons with their ground state (20 atoms, 64 k-points): 6.3 min on 16 vCPUs (AMD EPYC).", "r²SCAN DFPT permittivity and Born charges with their ground state (20 atoms, 64 k-points, 242-point k-mesh for the density and further k-points of its own for the field's response): 10 s on one H100 GPU.", "r²SCAN+rVV10 single point with band energies (20 atoms, 36 k-points, bands at 56 k-points): 70 s on 16 vCPUs (Intel Xeon).", "r²SCAN+rVV10 single point with band energies (20 atoms, 36 k-points, bands at 169 k-points): 77 s on 16 vCPUs (Intel Xeon).", "Together these used 2.3 vCPU-hours and 10 s of an H100."]}}